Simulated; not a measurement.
{"formula": "Bi3ScS6", "space_group": "P2_1/m", "property": "effective masses", "method": {"name": "r²SCAN+rVV10 without spin–orbit coupling or phonons, as the bare bands' conductivity masses, averaged over each edge's carriers at 300 K", "program": "The DFT code and BoltzTraP2 26.3.1", "known_error": "Without spin–orbit coupling, masses in compounds of Tl, Pb, Bi, Po or At can be far off, and in our tests on two lead chalcogenides were about four times the measured ones or more."}, "notes": ["A carrier's mass is the harmonic mean over directions.", "The distance to the next band is the least at one k-point, among the states within 0.1 eV of the edge.", "A density-of-states mass gives the effective density of states at 300 K, and can lie under the conductivity mass where a band isn't parabolic.", "Spin–orbit coupling on its heavy atoms can change the masses markedly.", "Coordinates of k are in the reciprocal axes of the conventional cell.", "The remaining notes are on the crystal's structure and ground state.", "Without spin–orbit coupling, the gap in r²SCAN+rVV10 of a compound of Pb, Bi or Po can be far wider than the real one, as it is in PbTe and Bi₂Te₃.", "With spin–orbit coupling a gap in r²SCAN+rVV10 is usually too narrow, so it needn't be nearer the real one than the gap without."], "values": {"electron_mass_mₑ": 0.59, "electron_masses_by_direction_mₑ": {"at 11° from c": 0.47, "along b": 0.61, "at 11° from the normal to the bc plane": 0.76}, "electron_density_of_states_mass_mₑ": 0.53, "effective_density_of_conduction_states_at_300_K_per_cm3": 9.6e+18, "conduction_bottom_at": "zone-boundary point k = (0, 0, 0.5)", "distance_to_the_next_conduction_band_eV": 0.46, "hole_mass_mₑ": 1.2, "hole_masses_by_direction_mₑ": {"at 18° from the normal to the bc plane": 0.93, "along b": 1.2, "at 18° from c": 1.7}, "hole_density_of_states_mass_mₑ": 1.2, "effective_density_of_valence_states_at_300_K_per_cm3": 3.3e+19, "valence_top_at": "zone-boundary point k = (0.5, 0, 0)", "distance_to_the_next_valence_band_eV": 0.19}, "structure": {"cell": {"a": 11.272, "b": 3.857, "c": 11.419, "beta": 103.52}, "sites": [["Bi", "2e", 0.088, 0.25, 0.1649], ["Bi", "2e", 0.3464, 0.25, 0.9143], ["Bi", "2e", 0.8039, 0.25, 0.5087], ["Sc", "2e", 0.4669, 0.25, 0.3221], ["S", "2e", 0.0372, 0.25, 0.3814], ["S", "2e", 0.0751, 0.25, 0.8961], ["S", "2e", 0.4037, 0.25, 0.5437], ["S", "2e", 0.5658, 0.25, 0.8749], ["S", "2e", 0.6855, 0.25, 0.2462], ["S", "2e", 0.7151, 0.25, 0.7014]], "relaxed_in": "r²SCAN+rVV10", "starting_structure": "a calculated one from the Alexandria database"}, "ground_state": {"method": "r²SCAN+rVV10", "program": "dft", "energy_above_hull_meV_per_atom": 84, "magnetic_order": "none"}, "run_times": {"this_property": ["r²SCAN+rVV10 single point with band energies, 6 runs (20 atoms, 20 k-points): from 12 s (bands at 35 k-points) to 43 s (bands at 320 k-points) on 16 vCPUs (AMD EPYC), summing to 2.9 min.", "BoltzTraP2, band interpolation and Boltzmann transport (20 atoms, 5 bands, 508 irreducible k-points): 17 s on 4 vCPUs (AMD EPYC).", "Together these used 48 vCPU-minutes."]}}